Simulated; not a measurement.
{"formula": "Co3Al2Si3O12", "space_group": "Ia-3d", "property": "the elastic constants, and the bulk, shear and Young's moduli", "method": {"name": "small strains, starting from the crystal as relaxed in r²SCAN+D4", "program": "our DFT code", "run_in": "r²SCAN+D4", "as_run": ["Our DFT code strained the relaxed crystal, in r²SCAN+D4."], "in_general": "The cell is strained slightly along each independent direction, its atoms are relaxed, and the elastic constants are read from the stresses, in the ground state's own method and magnetic order. The moduli are Hill's means for a dense polycrystal at 0 K. They say how a perfect crystal gives at first, and nothing of when it yields or breaks. Our DFT code, VASP or ABINIT gives the forces and stresses, and our own scripts fit the constants to them. Outside our DFT code they also relax the atoms, and they correct VASP's stress for its cutoff."}, "notes": ["Our DFT code strained the relaxed crystal, in r²SCAN+D4."], "values": {"bulk_modulus_in_GPa": 192, "shear_modulus_in_GPa": 97, "Young's_modulus_in_GPa": 249}, "structure": {"cell": {"a": 11.41}, "sites": [["Co", "24c", 0.125, 0, 0.25], ["Al", "16a", 0, 0, 0], ["Si", "24d", 0.375, 0, 0.25], ["O", "96h", 0.0338, 0.0521, 0.6527]], "relaxed_in": "r²SCAN+D4", "starting_structure": "a measured one from the Crystallography Open Database"}, "notes_on_the_results": {"notes": ["Elastic constants in GPa (atoms relaxed under strains of about 1%): C₁₁ = 326, C₁₂ = 125, C₄₄ = 94.9.", "A polycrystal, by Hill's mean: bulk modulus 192 GPa, shear modulus 97.0 GPa, Young's modulus 249 GPa, Poisson's ratio 0.28.", "A scan of these strained cells with the program dftd4 found no sharp step in D4."]}, "run_times": {"this_calculation": ["Our DFT code, r²SCAN+D4 relaxation in a fixed cell for the elastic constants, 3 runs (80 atoms, 3×3×3 k-mesh, spin-polarised): from 33 s (2 steps) to 4.1 min (6 steps) on 16 vCPUs, summing to 8.5 min.", "dftd4, D4 dispersion coefficients under strain (80 atoms): 2 s on 4 vCPUs (AMD EPYC).", "Together these used 2.3 vCPU-hours."]}}